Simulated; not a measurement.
{"formula": "CsTlMnBr4", "space_group": "P2_1/m", "property": "orbital make-up of the electronic states", "method": {"name": "r²SCAN+U+rVV10 (U = 1.7 eV on Mn), with Löwdin's projections of the states", "program": "our DFT code", "known_error": "In our tests on eleven compounds of Cr to Ni, VASP's U, which acts on other orbitals than our DFT code's, gave the d states 1 to 9 points more of the valence edge, in one made the lowest empty state another band's, and moved the d states' centre up by up to 0.4 eV and the anion's p down by up to 0.6 in the five where those were compared, while another choice of orbitals often changes a share by 10 to 60% of itself."}, "notes": ["Our DFT code projects the states on free atoms' orbitals, made orthogonal by Löwdin's method, and our own script averages over energy, so counts and shares are approximate.", "A shell's centre is the mean energy of the middle 80% of its filled states, over all its element's atoms, and its marks are the means around their 10% and 90% points. Its count includes its share of the bonds, so a formally empty shell has one too.", "Energies are from the valence-band top, and states are counted down to −12 eV, or −17 for Cs 5p, Tl 6s, Tl 6p and Br 4p. A shell may have gaps between its marks, so its centre is a mean and needn't be a level. Weight in a distant band can pull a mark far out, and the centre too.", "The U lowers the filled states of the shell that it acts on and raises the empty ones, so these figures depend on its size.", "The shares of the highest filled and the lowest empty state are means over any states that are degenerate with them. Those within 0.3 eV can differ, since a flatter band nearby can outweigh that state.", "The rest of the states lies in shells that aren't named, such as most elements' outer s, or in no orbital, as between the atoms. Most metals' empty p shells aren't projected on, so their neighbours' counts and shares take in part of that weight.", "The empty d shell of Cs isn't projected on, so the other atoms' shares take in part of that weight.", "These states are calculated without spin–orbit coupling, which would split Br 4p, Cs 5p and Tl 6p.", "The remaining notes are on the crystal's structure and ground state.", "In our tests on five chlorides and bromides, the gap in r²SCAN with a U was up to 1.5 eV too narrow.", "With spin–orbit coupling a gap in r²SCAN+U+rVV10 is usually too narrow, so it needn't be nearer the real one than the gap without.", "r²SCAN+U+rVV10 can choose the wrong magnetic order, or give one to a crystal that really has none."], "values": {"filled_shells": {"Cs 5p": {"electrons_per_atom": 6.0, "centre_eV": -7.08, "lower_mark_eV": -7.1, "upper_mark_eV": -7.0}, "Tl 6s": {"electrons_per_atom": 2.0, "centre_eV": -3.58, "lower_mark_eV": -4.7, "upper_mark_eV": -0.6}, "Tl 6p": {"electrons_per_atom": 0.8, "centre_eV": null, "lower_mark_eV": null, "upper_mark_eV": -1.2}, "Mn 3d": {"electrons_per_atom": 5.2, "centre_eV": -2.95, "lower_mark_eV": -3.7, "upper_mark_eV": -0.7}, "Br 4p": {"electrons_per_atom": 5.6, "centre_eV": -1.64, "lower_mark_eV": -3.3, "upper_mark_eV": -0.6}}, "shares_within_0.3_eV_of_the_valence_band_top_percent": {"Br 4p": 77, "Mn 3d": 16, "Tl 6s": 5, "the rest": 1}, "shares_within_0.3_eV_of_the_conduction_band_bottom_percent": {"Tl 6p": 65, "Mn 3d": 15, "Br 4p": 10, "the rest": 10}, "shares_of_the_highest_filled_state_percent": {"Br 4p": 81, "Mn 3d": 17, "the rest": 1}, "shares_of_the_lowest_empty_state_percent": {"Tl 6p": 78, "Br 4p": 9, "Mn 3d": 4, "the rest": 9}}, "structure": {"cell": {"a": 6.689, "b": 7.555, "c": 10.518, "beta": 113.39}, "sites": [["Cs", "2e", 0.1831, 0.25, 0.4119], ["Tl", "2e", 0.3188, 0.25, 0.9743], ["Mn", "2e", 0.6823, 0.25, 0.7939], ["Br", "2e", 0.8903, 0.25, 0.0513], ["Br", "2e", 0.8933, 0.25, 0.6466], ["Br", "4f", 0.4397, 0.5148, 0.7358]], "relaxed_in": "r²SCAN+U+rVV10 (U = 1.7 eV on Mn)", "starting_structure": "a calculated one from the Alexandria database"}, "ground_state": {"method": "r²SCAN+U+rVV10", "program": "our DFT code", "energy_above_hull_meV_per_atom": 45, "magnetic_order": "antiferromagnetic"}, "notes_on_the_results": {"notes": ["Part of Tl 6p lies far down, among the s bands, which pull its lower mark down to −14.0 eV, and can pull its centre too, which comes out at −3.93 eV, so neither is given as a value.", "The highest energy at which Cs 5p holds most of the states is −7.00 eV, and the next band begins 2.20 eV above that."]}, "run_times": {"this_property": ["Our DFT code, r²SCAN+U+rVV10 single point with density of states (14 atoms, 48 k-points, 432-point k-mesh for the density of states, spin-polarised): 4.0 min on 16 vCPUs (Intel Xeon)."]}}